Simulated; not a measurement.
{"formula": "Na3Sc3PuS8", "space_group": "R-3m", "property": "electric field gradients and quadrupole couplings", "method": {"name": "r²SCAN", "program": "dft", "known_error": "In our tests on 74 crystals, none a known magnet or with a U, 83 quadrupole couplings lay typically 10% from the measured ones, but small ones can be far off, and in four salts with nearly degenerate d orbitals Fe's Mössbauer splittings were mostly 1.6 to 3 times too large."}, "notes": ["The gradients are for atoms at rest. Vzz is the tensor's principal value of largest size. A coupling is the size of eQVzz/h, for the isotope's tabulated quadrupole moment Q (Stone, IAEA, INDC(NDS)-0833, 2021). A site's number counts its element's sites in the structure's order.", "Spin–orbit coupling is left out, which can move the gradients at and beside Pu. In our tests it moved some heavy elements' by next to nothing, and Bi's in Bi₂Se₃ by over half.", "The remaining notes are on the crystal's structure and ground state.", "A partly filled 5f shell has several states in r²SCAN, and a calculation can end in one that is up to 0.1 eV per atom above the lowest, with another gap and another ranking of the magnetic orders.", "r²SCAN puts the filled 5f levels of plutonium too high and the empty ones too low, so the real gap may be much wider than r²SCAN's.", "With spin–orbit coupling a gap in r²SCAN is usually too narrow, so it needn't be nearer the real one than the gap without.", "r²SCAN can choose the wrong magnetic order, or give one to a crystal that really has none."], "caution": "Some of these results are doubtful; see the notes after them.", "structure": {"cell": {"a": 7.6, "c": 19.816}, "sites": [["Na", "9d", 0.5, 0, 0.5], ["Sc", "9e", 0.5, 0, 0], ["Pu", "3a", 0, 0, 0], ["S", "6c", 0, 0, 0.2611], ["S", "18h", 0.1619, 0.8381, 0.5942]], "relaxed_in": "r²SCAN", "starting_structure": "a calculated one from the Alexandria database"}, "values": {"sites": {"Na": {"Vzz_1e21_V_per_m2": -0.27, "asymmetry": 0.37, "isotope": "23Na", "quadrupole_coupling_size_MHz": 0.686, "highest_NQR_line_MHz": 0.351}, "Sc": {"Vzz_1e21_V_per_m2": 0.72, "asymmetry": 0.04, "isotope": "45Sc", "quadrupole_coupling_size_MHz": 3.81, "highest_NQR_line_MHz": 0.816}, "Pu": {"Vzz_1e21_V_per_m2": null}, "S1": {"Vzz_1e21_V_per_m2": -0.37, "asymmetry": 0.24, "isotope": "33S", "quadrupole_coupling_size_MHz": 0.627, "highest_NQR_line_MHz": 0.316}, "S2": {"Vzz_1e21_V_per_m2": -1.76, "asymmetry": 0.75, "isotope": "33S", "quadrupole_coupling_size_MHz": 2.95, "highest_NQR_line_MHz": 1.61}}}, "ground_state": {"method": "r²SCAN", "program": "dft", "energy_above_hull_meV_per_atom": 30, "magnetic_order": "ferromagnetic", "kind_of_order_is_decided_in_this_method": false}, "notes_on_the_results": {"notes": ["In 10²¹ V/m², Vzz comes out as +20.6 (asymmetry 0.94) at Pu. That isn't given as a value, since the f shell may be partly filled, and this calculation can't be relied on for which of its orbitals are filled.", "The gradients are those of the magnetic state, whose order, uneven filling of the orbitals or slight distortion can give a site a gradient or an asymmetry that the structure's symmetry forbids. Where it makes a site's atoms differ, the largest is given. Vzz runs from +0.60 to +0.72 at Sc and from −1.76 to −1.01 at S2. An NQR line leaves out the hyperfine field of that order, which would split it.", "Where the asymmetry is near 1, Vzz's sign and axis say little.", "The remaining notes are on the crystal's structure and ground state.", "The ground state's moments on plutonium are the spins alone, without the orbital moments that spin–orbit coupling brings. The real moments on plutonium, and their order, may be quite different, or they may vanish.", "The magnetic order is undecided, since the lowest states are too close to rank with confidence.", "The gap depends on the order: in r²SCAN and on the same k-points, another state, with opposed spins and no net moment, has a gap that is 0.19 eV wider."]}, "run_times": {"this_property": ["r²SCAN single point with electric field gradients (30 atoms, 64 k-points, spin-polarised): 3.0 min on 16 vCPUs (Intel Xeon)."]}}